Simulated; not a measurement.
{"formula": "CsNaThI6", "space_group": "P-31c", "property": "orbital make-up of the electronic states", "method": {"name": "r²SCAN+rVV10, with Löwdin's projections of the states", "program": "our DFT code", "known_error": "In our tests on 61 crystals, our DFT code and VASP agreed within 0.05 eV on a centre and 1 point on a share nine times in ten, but another choice of orbitals often changes a share by 10 to 60% of itself, and typically moves a centre by 0.1 eV, or by 0.3 for an early metal's d and 0.7 for a metal's p."}, "notes": ["Our DFT code projects the states on free atoms' orbitals, made orthogonal by Löwdin's method, and our own script averages over energy, so counts and shares are approximate.", "A shell's centre is the mean energy of the middle 80% of its filled states, over all its element's atoms, and its marks are the means around their 10% and 90% points. Its count includes its share of the bonds, so a formally empty shell has one too.", "Energies are from the valence-band top, and states are counted down to −12 eV, or −17 for Cs 5p, Th 6d and I 5p. A shell may have gaps between its marks, so its centre is a mean and needn't be a level. Weight in a distant band can pull a mark far out, and the centre too.", "The shares of the highest filled and the lowest empty state are means over any states that are degenerate with them. Those within 0.3 eV can differ, since a flatter band nearby can outweigh that state.", "In reality the 5f states of Th are much changed by spin–orbit coupling and by correlation, which are left out, so their figures are only a rough guide.", "The rest of the states lies in shells that aren't named, such as most elements' outer s, or in no orbital, as between the atoms. Most metals' empty p shells aren't projected on, so their neighbours' counts and shares take in part of that weight.", "The empty d shell of Cs isn't projected on, so the other atoms' shares take in part of that weight.", "The d shell of Th is wide enough to take in part of the neighbours' states, so its weight in the filled states can be too high.", "The f shell of Th is empty in the free atom, so its count is mixed in from other states, and its weight in the filled states depends much on the projection.", "r²SCAN puts the empty f levels of Th too low, so their share of the lowest empty states can be too high.", "These states are calculated without spin–orbit coupling, which would split Cs 5p, I 5p, Th 5f and Th 6d.", "The remaining notes are on the crystal's structure and ground state.", "The gap of a halide in r²SCAN+rVV10 is typically 25 to 35% too narrow, by our tests.", "With spin–orbit coupling a gap in r²SCAN+rVV10 is usually too narrow, so it needn't be nearer the real one than the gap without."], "caution": "The crystal's structure or ground state is in some doubt; see the notes after the results.", "values": {"filled_shells": {"Cs 5p": {"electrons_per_atom": 6.0, "centre_eV": -6.98, "lower_mark_eV": -7.0, "upper_mark_eV": -6.9}, "Th 6d": {"electrons_per_atom": 2.2, "centre_eV": null, "lower_mark_eV": null, "upper_mark_eV": -1.0}, "Th 5f": {"electrons_per_atom": 0.6, "centre_eV": -0.57, "lower_mark_eV": -2.4, "upper_mark_eV": -0.3}, "I 5p": {"electrons_per_atom": 5.4, "centre_eV": -0.89, "lower_mark_eV": -1.9, "upper_mark_eV": -0.1}}, "shares_within_0.3_eV_of_the_valence_band_top_percent": {"I 5p": 97, "Th 5f": 1, "the rest": 1}, "shares_within_0.3_eV_of_the_conduction_band_bottom_percent": {"Th 5f": 90, "I 5p": 4, "Th 6d": 3, "the rest": 3}, "shares_of_the_highest_filled_state_percent": {"I 5p": 99, "the rest": 1}, "shares_of_the_lowest_empty_state_percent": {"Th 5f": 98, "the rest": 2}}, "structure": {"cell": {"a": 8.153, "c": 15.645}, "sites": [["Cs", "2b", 0, 0, 0], ["Na", "2c", "1/3", "2/3", 0.25], ["Th", "2d", "2/3", "1/3", 0.25], ["I", "12i", 0.0095, 0.3871, 0.6333]], "relaxed_in": "r²SCAN+rVV10", "starting_structure": "a calculated one from the Alexandria database"}, "ground_state": {"method": "r²SCAN+rVV10", "program": "our DFT code", "energy_above_hull_meV_per_atom": 52, "magnetic_order": "none"}, "notes_on_the_results": {"notes": ["Part of Th 6d lies far down, among the s bands, which pull its lower mark down to −10.2 eV, and can pull its centre too, which comes out at −2.36 eV, so neither is given as a value.", "The highest energy at which Cs 5p holds most of the states is −6.91 eV, and the next band begins 4.60 eV above that.", "The remaining notes are on the crystal's structure and ground state.", "The ground state's band edges weren't searched for again with spin–orbit coupling, so its gap with that may be too wide."]}, "run_times": {"this_property": ["Our DFT code, r²SCAN+rVV10 single point with density of states (18 atoms, 48 k-points, 256-point k-mesh for the density of states): 75 s on 16 vCPUs (Intel Xeon)."]}}